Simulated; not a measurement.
{"formula": "Ge2P2S6", "space_group": "Pc", "property": "point defect", "of": {"defect": "F on S's site", "site": ["S", "2a", 0.4757, 0.4519, 0.276]}, "method": {"name": "HSE06 supercell at one k-point, with the atoms held where r²SCAN+rVV10 left them after a search in PBEsol, and corrected for its size", "program": "VASP 6.6.1, with our DFT code for the band gap and the permittivities, and pydefect 0.10.1 for the correction"}, "notes": ["Only the nearest neighbours are listed, so longer bonds may be left out.", "The remaining notes are on the crystal's structure and ground state.", "The gap in r²SCAN+rVV10 is typically 20 to 30% too narrow, by our tests."], "caution": "Some of these results are doubtful; see the notes after them.", "values": {"host_band_gap_eV": 2.89, "stable_charges": null, "transition_levels": [{"charges": "+1/-1", "above_valence_band_eV": null, "below_conduction_band_eV": null}]}, "structure": {"cell": {"a": 6.398, "b": 7.442, "c": 11.456, "beta": 123.29}, "sites": [["Ge", "2a", 0, 0.0947, 0], ["Ge", "2a", 0.4294, 0.3554, 0.4645], ["P", "2a", 0.8321, 0.1365, 0.2346], ["P", "2a", 0.8292, 0.3556, 0.3659], ["S", "2a", 0.0524, 0.4567, 0.8591], ["S", "2a", 0.2018, 0.0715, 0.3388], ["S", "2a", 0.4757, 0.4519, 0.276], ["S", "2a", 0.649, 0.0689, 0.7574], ["S", "2a", 0.6759, 0.2262, 0.0384], ["S", "2a", 0.9667, 0.2328, 0.5529]], "relaxed_in": "r²SCAN+rVV10", "starting_structure": "a guess, made by putting other elements into another crystal's structure, and relaxing or resizing it with learned potentials"}, "ground_state": {"method": "r²SCAN+rVV10", "program": "our DFT code", "energy_above_hull_meV_per_atom": 19, "magnetic_order": "none"}, "notes_on_the_results": {"notes": ["Charges from +1 to −1 were calculated, in a supercell of 60 atoms whose images lie 9.8 Å apart. There, at one mean-value k-point, away from Γ, VASP relaxed 13 defect structures with PBEsol, and then, with r²SCAN+rVV10, the best at each charge that the defect held. A relaxation stops, often at its first step in the second functional, once it is predicted to gain under 4 meV more in the first or 8 meV in the second, and that gain is counted. One that runs out of steps may have up to 50 meV left. The size correction (after Kumagai and Oba) uses a static permittivity of 9 to 21 by axis. Of three sites it is on the one that is lowest at a charge of +1, by 0.10 and 0.18 eV in PBEsol. Its other charges were started only there, and on another site its levels may differ. Of the six sites that S has, only three were calculated.", "VASP then ran HSE06 on two of the defect's structures and on the perfect cell, with the atoms held. Those are the states that were stable in r²SCAN or might become so, and the hybrid hasn't tested any other charge. The valence-band top is the perfect cell's highest level, moved by r²SCAN's step from its k-point to the true top, and the gap of 2.9 eV is HSE06's by our DFT code.", "As the Fermi level rises through the gap, the defect's charge seems to go from +1 to −1. (+1/−1) isn't settled: at a charge of 0, the search for a trapped hole found only one that has at most a quarter of its orbital on any one atom, and whose depth this method can't give. Such a carrier can still be a small polaron that one atom shares with its neighbours. By r²SCAN or r²SCAN+rVV10, with the self-interaction taken out, most that we examined had over two thirds of their orbital on seven atoms. Whatever that state's energy, the charges +1 and −1 cross 1.41 eV above the valence-band top and 1.48 eV below the conduction-band bottom, so the acceptor level is at least that deep. The charge of +1 may not be stable at all, since the state at a charge of 0 may lie lower.", "Counting from the valence-band top, the study from r²SCAN+rVV10's energies, in the same gap, has (+1/−1) unsettled at 1.29 eV.", "At a charge of +1, it has 1 P at 1.59 Å, where S had 1 P at 2.03 Å and 1 Ge at 2.44 Å (of which 1 Ge is now 3.53 Å away), and lies 0.5 Å off the site, and one Ge atom has moved 1.0 Å away from the defect's site. At a charge of −1, it has 1 Ge at 1.84 Å, where S had 1 P at 2.03 Å and 1 Ge at 2.44 Å (of which 1 P is now 3.08 Å away), and lies 1.3 Å off the site, and one Ge atom has moved 0.7 Å towards the defect's site.", "HSE06 often makes so wide a gap too narrow, by a few tenths of an eV or, in the widest, by over 2 eV, so levels may lie further from one edge or both than is given, and one just inside the true gap may be missed."], "on_the_method": {"known_error": "Twenty donors' levels were 0.13 eV from measured ones on average, but the eight deeper than 0.1 eV were 0.3 off and the worst 1.2."}}, "run_times": {"this_property": ["Our DFT code, r²SCAN single point (20 atoms, 24 k-points): 17 s on 4 vCPUs (AMD EPYC).", "Our DFT code, r²SCAN single point (20 atoms, 90 k-points): 13 s on 16 vCPUs (AMD EPYC).", "Our DFT code, r²SCAN single point with band energies, 2 runs (20 atoms, 24 k-points): 14 s (bands at 33 k-points) and 28 s (bands at 75 k-points) on 16 vCPUs (AMD EPYC).", "Our DFT code, r²SCAN single point with band energies (20 atoms, 24 k-points, bands at 9 k-points): 22 s on 4 vCPUs (AMD EPYC).", "Our DFT code, HSE06 single point with band energies (20 atoms, 24 k-points, bands at 3 k-points): 5.4 min on 16 vCPUs (AMD EPYC).", "Our DFT code, r²SCAN single point with band energies (20 atoms, 54 k-points, bands at 4 k-points): 7 s on 16 vCPUs (AMD EPYC).", "Our DFT code, r²SCAN DFPT Γ-point phonons, permittivity and Born charges with their ground state (20 atoms, 36 k-points, further k-points of its own for the field's response): 91 s on 16 vCPUs (AMD EPYC).", "pydefect, finite-size charge corrections, 44 runs: 2 to 7 s each on 4 vCPUs, summing to 3.2 min.", "Its runs, timed or not, include those on the perfect crystal, and the semilocal search for the defect's structures."]}}